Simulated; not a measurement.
{"formula": "FrPaCl6", "space_group": "R-3m", "property": "relaxed structure and formation energy", "method": {"name": "r²SCAN+rVV10", "program": "dft", "known_error": "On compounds of Pa to Cm in our tests, with or without rVV10, it missed over 50 measured formation enthalpies by 0.07 to 0.08 eV per atom and 147 volumes by 2.2% on average."}, "notes": ["The values with spin–orbit coupling rest on a further run, with no atom moved. All the others leave it out. With Pa to Cm we haven't tested the coupling's effect on the formation energy against measurement, and it can differ much between functionals and between programs.", "The hull is built from a list of measured and predicted phases of these elements, in the same method. Most of those were relaxed by a learned potential and then loosely by DFT, which in a few left the potential's cell as it was.", "Our list of phases has no other structure of this formula, so none was compared.", "Nearly all the compounds of Fr from which the hull is built are copies of like elements' compounds, so a missing competing phase is likelier than usual.", "Few compounds of Pa have been made, so a missing competing phase is likelier than usual.", "Francium and protactinium have no stable isotopes, so this crystal is radioactive.", "Where empty 5f levels set the gap, that in r²SCAN+rVV10 can be far narrower than a hybrid functional's, and we haven't tested it against measurement.", "With spin–orbit coupling a gap in r²SCAN+rVV10 is usually too narrow, so it needn't be nearer the real one than the gap without."], "values": {"formation_energy_eV_per_atom": -2.264, "energy_above_hull_meV_per_atom": 0, "band_gap_eV": 2.85, "gap_is_direct": true, "least_direct_gap_eV": 2.85, "density_g_per_cm3": 3.97, "volume_Å3_per_atom": 34.86, "magnetic_order": "none", "formation_energy_with_spin_orbit_eV_per_atom": -2.274, "band_gap_with_spin_orbit_eV": 2.7, "least_direct_gap_with_spin_orbit_eV": 2.7, "dimensions_of_bonding": 3, "is_polar": false, "nearest_neighbours_Å": {"Pa–Cl": 2.55, "Fr–Cl": 3.94}, "neighbours": {"Fr": "12 Cl at 3.94 Å", "Pa": "6 Cl at 2.55 Å [PaCl₆ octahedron]", "Cl": "1 Pa at 2.55 Å and 2 Fr at 3.94 Å"}, "lowest_mixture_of_other_formulas": [{"formula": "PaCl5", "space_group": "C2/c", "share_of_atoms": 0.75, "formation_energy_eV_per_atom": -2.158, "structure_is_from": "the Materials Project"}, {"formula": "FrCl", "space_group": "Pm-3m", "share_of_atoms": 0.25, "formation_energy_eV_per_atom": -2.266, "structure_is_by_analogy": true}], "energy_above_that_mixture_meV_per_atom": -79}, "structure": {"cell": {"a": 7.066, "c": 19.348}, "sites": [["Fr", "3a", 0, 0, 0], ["Pa", "3b", 0, 0, 0.5], ["Cl", "18h", 0.1693, 0.8307, 0.4235]], "relaxed_in": "r²SCAN+rVV10", "before_relaxation": {"source": "a guess, made by putting other elements into another crystal's structure, with its cell estimated from like compounds, by learned potentials and a fit to DFT's volumes", "space_group": "R-3m", "cell": {"a": 7.379, "c": 20.361}, "sites": [["Fr", "3a", 0, 0, 0], ["Pa", "3b", 0, 0, 0.5], ["Cl", "18h", 0.1638, 0.8362, 0.4266]]}}, "notes_on_the_results": {"notes": ["DFT reaches this structure both by itself and after a learned potential has taken the relaxation's first steps. No distortion of lower symmetry was looked for, except any that an order of spins or orbitals brings, so the crystal may be unstable against one.", "The formation energy is relative to bcc Fr (a calculated form, as the solid has never been made), tetragonal Pa and Cl₂ molecules.", "The relaxed crystal is itself among the listed phases, one built by analogy with a form of CsPaCl₆.", "No moments survive from a start with parallel spins.", "The band gap is direct, at the zone-boundary point k = (0, 0, 1.5). Here k is in the reciprocal axes of the conventional cell."]}, "run_times": {"relaxation_and_ground_state": ["The learned potential PET-MAD, first guess at the structure, which DFT may not use (8 atoms): 16 s on 4 vCPUs (AMD EPYC).", "r²SCAN+rVV10 single point, 4 runs (8 atoms): from 39 s (3×3×3 k-mesh, spin-polarised) to 67 s (50 k-points, spin-polarised) on 4 vCPUs, summing to 3.5 min.", "r²SCAN+rVV10 relaxation, 2 runs (8 atoms): 57 s (25 k-points, 5 steps) and 3.1 min (50 k-points, 7 steps) on 4 vCPUs.", "r²SCAN+rVV10 single point with band energies, 2 runs (8 atoms, 50 k-points): 16 s (bands at 3 k-points) and 28 s (bands at 32 k-points) on 4 vCPUs (AMD EPYC).", "r²SCAN+rVV10+SOC single point with band energies, 2 runs (8 atoms, 25 k-points): 24 s (bands at 8 k-points) and 46 s (with a search for the band edges over many further k-points) on 16 vCPUs (AMD EPYC).", "Together these used 53 vCPU-minutes."]}}